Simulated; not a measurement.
{"formula": "Sr3BN3", "space_group": "P4/mmm", "property": "point defect", "of": {"defect": "N on B's site"}, "method": {"name": "HSE06 supercell at one k-point, with the atoms held where r²SCAN left them after a search in PBEsol, and corrected for its size", "program": "VASP 6.6.1, with our DFT code for the band gap and the permittivities, and pydefect 0.10.1 for the correction"}, "notes": ["Charges from +2 to −2 were calculated, in a supercell of 56 atoms whose images lie 10.8 Å apart. There, at one mean-value k-point, away from Γ, VASP relaxed 13 defect structures with PBEsol, and then, with r²SCAN, the best at each charge that the defect held. A relaxation stops, often at its first step in the second functional, once it is predicted to gain under 4 meV more in the first or 8 meV in the second, and that gain is counted. One that runs out of steps may have up to 50 meV left. The size correction (after Kumagai and Oba) uses a static permittivity of 17 to 21 by axis.", "Only the nearest neighbours are listed, so longer bonds may be left out."], "caution": "Some of these results are doubtful; see the notes after them.", "values": {"host_band_gap_eV": 1.33, "stable_charges": [0], "further_charges_may_be_stable": true, "transition_levels": []}, "structure": {"cell": {"a": 3.825, "c": 8.395}, "sites": [["Sr", "1a", 0, 0, 0], ["Sr", "2h", 0.5, 0.5, 0.2858], ["B", "1b", 0, 0, 0.5], ["N", "1c", 0.5, 0.5, 0], ["N", "2g", 0, 0, 0.3392]], "relaxed_in": "r²SCAN", "starting_structure": "a calculated one from the Open Quantum Materials Database"}, "ground_state": {"method": "r²SCAN", "program": "our DFT code", "energy_above_hull_meV_per_atom": 0, "magnetic_order": "none"}, "notes_on_the_results": {"notes": ["VASP then ran HSE06 on two of the defect's structures and on the perfect cell, with the atoms held. Those are the states that were stable in r²SCAN or might become so, and the hybrid hasn't tested any other charge. The valence-band top is the perfect cell's highest level, moved by r²SCAN's step from its k-point to the true top, and the gap of 1.3 eV is HSE06's by our DFT code.", "The defect is neutral at every Fermi level, with no level found in the gap. No positive state was found to be stable in the gap. No negative state was found to be stable in the gap (though the crossing (0/−1) lies only 0.10 eV inside the conduction band).", "Counting from the valence-band top, the study from r²SCAN's energies, in the same gap, has (0/−1) at 1.30 eV.", "At a charge of 0, it has 2 N at 1.32 Å, where B had 2 N at 1.35 Å, and lies 0.6 Å off the site.", "The study in r²SCAN has this doubt. By a count of its electrons it could be a donor, but no run at a positive charge gave a state that is counted. r²SCAN's valence band lies above HSE06's, and may cover a donor level. So any level near that band may be wrong, and a positive charge may be stable.", "The remaining notes are on the crystal's structure and ground state.", "At its size, the gap in r²SCAN is typically 20 to 40% too narrow, by our tests, and can be under half the real one."], "on_the_method": {"known_error": "This sort of defect wasn't checked systematically, but donors' levels deeper than 0.1 eV were 0.3 eV from measured ones on average, and anion vacancies' 0.5 eV."}}, "run_times": {"this_property": ["Our DFT code, r²SCAN single point (7 atoms, 72 k-points): 6 s on 4 vCPUs (Intel Xeon).", "Our DFT code, HSE06 single point (7 atoms, 128 k-points): 18 s on 16 vCPUs (Intel Xeon).", "Our DFT code, r²SCAN single point with band energies (7 atoms, 144 k-points, bands at 4 k-points): 8 s on 4 vCPUs (Intel Xeon).", "Our DFT code, r²SCAN DFPT Γ-point phonons, permittivity and Born charges with their ground state (7 atoms, 192 k-points, 605-point k-mesh for the density and further k-points of its own for the field's response): 23 s on 16 vCPUs (AMD EPYC).", "pydefect, finite-size charge corrections, 13 runs: 1 to 3 s each on 4 vCPUs, summing to 26 s.", "Its runs, timed or not, include those on the perfect crystal, and the semilocal search for the defect's structures."]}}